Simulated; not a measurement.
{"formula": "Cr5Al8", "space_group": "R3m", "property": "surface energy and work function", "of": {"face": "(0 2 -2 1)", "terminations": ["2 Cr, with 2 Al at 0.61 Å beneath it as cut", "Cr, with Al at 0.16 Å beneath it as cut"]}, "method": {"name": "r²SCAN on a slab", "program": "dft", "known_error": "In our r²SCAN tests on four faces of Fe and Ni, work functions were 0.25 to 1.0 eV too low, and Fe's mean surface energy matched measurement; other magnets' are untested."}, "notes": ["The slab was started in the crystal's magnetic order, and no other was tried at the face.", "The surface stress is rough: in our test on one face of a metal, it went from 0.8 to 1.9 N/m with the mesh and the thickness.", "The moments are sizes, for each element's outermost atoms, however deep those lie. Each is within a sphere whose radius is about 0.4 of its atom's shortest bond, so a change in that bond at the face changes the value by that alone.", "The slab's two sides differ, so its energy and stress are their means, and any pair of numbers is in the order of the terminations.", "The slab is bare and stoichiometric. A learned potential (PET-OMat) chose its cut and starting positions, from which r²SCAN relaxed it, with its middle held. A reconstruction may have been missed, and no other thickness was tried.", "The remaining notes are on the crystal's structure and ground state.", "r²SCAN puts the magnetic metals Cr, Fe and Co too low in energy beside many of their compounds, so one that has been made can seem unstable, most of all where that element is among its competing phases.", "r²SCAN can give a metal moments that are too large, or that the real one lacks, and can choose the wrong order.", "r²SCAN's large moments on Cr made several metals' volumes over 5% too large in our tests."], "values": {"mean_surface_energy_J_per_m2": 1.65, "work_function_eV": [4.01, 4.03], "mean_tensile_surface_stress_averaged_over_directions_N_per_m": 0.6, "outer_atoms_move_out_from_slab_middle_A": [{"Cr": -0.07}, {"Cr": -0.09}], "moment_within_spheres_of_topmost_atoms_μB": [{"Cr": 3.5}, {"Cr": 3.59}], "their_moment_within_spheres_in_the_crystal_μB": [{"Cr": 2.71}, {"Cr": 2.86}]}, "structure": {"cell": {"a": 13, "c": 7.945}, "sites": [["Cr", "3a", 0, 0, 0], ["Cr", "9b", 0.074, 0.926, 0.7441], ["Cr", "9b", 0.1172, 0.8828, 0.0646], ["Cr", "9b", 0.2186, 0.7814, 0.5845], ["Al", "3a", 0, 0, 0.4977], ["Al", "9b", 0.1169, 0.8831, 0.4292], ["Al", "9b", 0.2157, 0.7843, 0.244], ["Al", "9b", 0.2527, 0.7473, 0.9033], ["Al", "18c", 0.0074, 0.3786, 0.4702]], "relaxed_in": "r²SCAN", "starting_structure": "a measured one from the Crystallography Open Database", "slab": {"atoms": 78, "thickness_A": 13.8, "surface_cell": {"a": 9.19, "b": 9.19, "gamma": 89.9}}}, "ground_state": {"method": "r²SCAN", "program": "dft", "energy_above_hull_meV_per_atom": 165, "magnetic_order": "ferrimagnetic"}, "notes_on_the_results": {"notes": ["The cut breaks 27.3 Cr–Al (2.57 to 3.31 Å), 20.1 Al–Al (2.69 to 3.06 Å) and 5.9 Cr–Cr (2.65 to 2.86 Å) bonds per nm², for the two new faces together.", "Another cut of this face gives 1.62 J/m², as the mean of its two sides."]}, "run_times": {"this_property": ["The learned potential PET-OMat, first guess at the structure, which DFT may not use (26 atoms): 9 s on 4 vCPUs (AMD EPYC).", "The learned potential PET-OMat, screening and relaxations of candidate slabs, 4 runs: from 74 s (at most 96 atoms, 1 face) to 3.0 min (at most 193 atoms, 6 faces) on 16 vCPUs (AMD EPYC), summing to 8.3 min.", "r²SCAN relaxation in a fixed cell, 4 runs (spin-polarised, cell with vacuum): from 27 min (52 atoms, 25 k-points, 7 steps) to 39 min (52 atoms, 25 k-points, 10 steps) on 16 vCPUs (AMD EPYC), summing to 2.4 h.", "r²SCAN relaxation in a fixed cell (52 atoms, 25 k-points, spin-polarised, cell with vacuum, 8 steps): 51 min on 32 vCPUs (AMD EPYC).", "r²SCAN single point, 8 runs (spin-polarised): from 2.9 min (26 atoms, 540 k-points) to 18 min (78 atoms, 36 k-points, cell with vacuum) on 16 vCPUs, summing to 78 min.", "r²SCAN relaxation in a fixed cell, with its SCF unconverged (52 atoms, 25 k-points, spin-polarised, cell with vacuum): 25 min on 16 vCPUs (Intel Xeon).", "Together these used 95 vCPU-hours.", "These runs were for 5 cuts of its faces together."]}}